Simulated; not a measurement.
{"formula": "SrB2Se4", "space_group": "Cc", "property": "refractive index and optical absorption", "method": {"name": "r²SCAN by independent particles, moved to HSE06's gap, without excitons, local fields, phonons or spin–orbit coupling", "program": "dft", "known_error": "In our tests on 54 crystals with direct gaps over 1.2 eV, it missed the refractive index measured below the gap by 3% on average, while Abbe numbers were about a quarter too high, and absorption near the edge was often only half the measured."}, "notes": ["The onsets share the error of HSE06's gap. In our tests on 150 semiconductors to which it gave 1 to 4 eV, HSE06 missed the measured gap by 0.3 eV on average, and was up to about 1 eV too narrow in ionic ones.", "Coordinates of k are in the reciprocal axes of the conventional cell.", "The remaining notes are on the crystal's structure and ground state.", "The gap in r²SCAN is typically 20 to 30% too narrow, by our tests."], "caution": "The crystal's structure or ground state is in some doubt; see the notes after the results.", "structure": {"cell": {"a": 6.882, "b": 16.039, "c": 6.402, "beta": 110.77}, "sites": [["Sr", "4a", 0, 0.1579, 0], ["B", "4a", 0.0813, 0.4809, 0.8848], ["B", "4a", 0.3051, 0.1376, 0.5591], ["Se", "4a", 0.0969, 0.2232, 0.4978], ["Se", "4a", 0.2732, 0.4929, 0.7064], ["Se", "4a", 0.3168, 0.0556, 0.7849], ["Se", "4a", 0.4714, 0.1403, 0.3676]], "relaxed_in": "r²SCAN", "starting_structure": "a calculated one from the Open Quantum Materials Database"}, "values": {"refractive_index_at_long_wavelengths": 2.34, "electronic_permittivity": 5.47, "refractive_index_at_589_nm": 2.46, "refractive_index_at_589_nm_by_polarisation": {"at 46° from a": 2.39, "along b": 2.48, "at 26° from c": 2.52}, "birefringence_at_long_wavelengths": 0.122, "birefringence_at_589_nm": 0.139, "abbe_number": 14, "onset_of_direct_absorption_at_1_per_μm_eV": 3.28, "onset_above_band_gap_eV": 0.26, "onset_of_direct_absorption_at_10_per_μm_eV": 3.69, "direct_absorption_at_589_nm_per_μm": 0, "efficiency_of_an_ideal_solar_cell_0.5_μm_thick_by_direct_absorption_percent": 2.2}, "ground_state": {"method": "r²SCAN", "program": "dft", "energy_above_hull_meV_per_atom": 35, "magnetic_order": "none"}, "notes_on_the_results": {"notes": ["Every transition is moved up by 0.51 eV, which makes the least direct gap 3.25 eV, as in HSE06. The band gap in HSE06 is 3.02 eV, and without phonons nothing is absorbed between the two.", "The transition across r²SCAN's least direct gap, at a point near k = (0.45, 0, −0.54), is weak: its Kane energy 2|p|²/m is 0.43 eV, as a mean over polarisations. The first transition at that point whose mean Kane energy is 1 eV or more lies 1.20 eV higher.", "Some polarisation reaches 1 per μm at 3.25 eV, and at 3.46 eV all of them do, a spread of 0.21 eV. The first polarisation lies along b and the last at 32° from a, 90° apart.", "Up to 10 eV, the mean ε₂, smoothed by 0.1 eV, has peaks of 4.3 at 4.1 eV and 8.2 at 6.6 eV.", "Sunlight (AM1.5G) offers 1.8 mA/cm² above the band gap of 3.02 eV, of which a film 500 nm thick on a mirror, with no reflection at its front, absorbs 0.9 by direct transitions. With only the radiative loss of a perfect absorber with that gap, a film's efficiency would be 2.2%.", "The remaining notes are on the crystal's structure and ground state.", "Another structure of this formula, one from our own calculations in space group Cccm, lies 26 meV per atom below the crystal."]}, "run_times": {"this_property": ["HSE06 single point with band energies (14 atoms, 32 k-points, bands at 4 k-points): 40 s on 16 vCPUs (AMD EPYC).", "r²SCAN single point with independent-particle optics (14 atoms, 60 k-points, 152 bands, k·p interpolation between the k-points): 1.7 min on 4 vCPUs (AMD EPYC).", "r²SCAN single point with independent-particle optics (14 atoms, 60 k-points, 1 k-point for the optics, 38 empty bands): 44 s on 4 vCPUs (AMD EPYC).", "Together these used 20 vCPU-minutes."]}}